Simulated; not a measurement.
{"formula": "PbCd4O5", "space_group": "I4/m", "property": "effective masses", "method": {"name": "r²SCAN without spin–orbit coupling or phonons, as the bare bands' conductivity masses, averaged over each edge's carriers at 300 K", "program": "The DFT code and BoltzTraP2 26.3.1", "known_error": "In our tests against HSE06 with spin–orbit coupling, r²SCAN's mean masses were 8% off for the electrons of 12 semiconductors and 13% off for the holes of nine, which were mostly too light."}, "notes": ["A carrier's mass is the harmonic mean over directions.", "The distance to the next band is the least at one k-point, among the states within 0.1 eV of the edge.", "Spin–orbit coupling on its heavy atoms can change the masses markedly.", "Coordinates of k are in the reciprocal axes of the conventional cell.", "The remaining notes are on the crystal's structure and ground state.", "The gap of an oxide of Zn, Cd, In or tetravalent Sn in r²SCAN is often half the real one."], "values": {"electron_mass_mₑ": 0.92, "electron_masses_by_direction_mₑ": {"in the ab plane": 1.3, "along c": 0.59}, "electron_density_of_states_mass_mₑ": 2.5, "effective_density_of_conduction_states_at_300_K_per_cm3": 9.7e+19, "conduction_bottom_at": "near k = (0.17, 0.25, 0)", "distance_to_the_next_conduction_band_eV": 2.24, "hole_mass_mₑ": 0.59, "hole_masses_by_direction_mₑ": {"in the ab plane": 7.8, "along c": 0.21}, "hole_density_of_states_mass_mₑ": 2.9, "effective_density_of_valence_states_at_300_K_per_cm3": 1.2e+20, "valence_top_at": "zone-boundary point k = (0.5, 0.5, 0.5)", "distance_to_the_next_valence_band_eV": 1.47}, "structure": {"cell": {"a": 7.555, "c": 4.882}, "sites": [["Pb", "2a", 0, 0, 0], ["Cd", "8h", 0.1976, 0.3969, 0], ["O", "2b", 0, 0, 0.5], ["O", "8h", 0.1128, 0.6842, 0]], "relaxed_in": "r²SCAN", "starting_structure": "a calculated one from the Alexandria database"}, "ground_state": {"method": "r²SCAN", "program": "dft", "energy_above_hull_meV_per_atom": 76, "magnetic_order": "none"}, "run_times": {"this_property": ["r²SCAN single point with band energies, 2 runs (10 atoms, 160 k-points): 13 s (bands at 1 k-point) and 20 s (bands at 56 k-points) on 4 vCPUs (Intel Xeon).", "r²SCAN single point with band energies, 5 runs (10 atoms, 160 k-points): from 10 s (bands at 285 k-points) to 14 s (bands at 320 k-points) on 16 vCPUs (Intel Xeon), summing to 56 s.", "BoltzTraP2, band interpolation and Boltzmann transport (10 atoms, 2 bands, 830 irreducible k-points): 29 s on 4 vCPUs (Intel Xeon).", "Together these used 19 vCPU-minutes."]}}